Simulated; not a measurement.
{"formula": "Na5U2Cl12", "space_group": "P-1", "property": "orbital make-up of the electronic states", "method": {"name": "r²SCAN+U (U = 1 eV on uranium), with Löwdin's projections of the states", "program": "dft", "known_error": "We haven't tested it with a U on an f shell, and without a U another choice of orbitals often changes a share by 10 to 60% of itself, and typically moves a centre by 0.1 eV, or by 0.3 for an early metal's d and 0.7 for a metal's p."}, "notes": ["The DFT code projects the states on free atoms' orbitals, made orthogonal by Löwdin's method, and our own script averages over energy, so counts and shares are approximate.", "A shell's centre is the mean energy of the middle 80% of its filled states, over all its element's atoms, and its marks are the means around their 10% and 90% points. Its count includes its share of the bonds, so a formally empty shell has one too.", "Energies are from the Fermi level, and states are counted down to −12 eV, or −17 for U 6d and Cl 3p. A shell may have gaps between its marks, so its centre is a mean and needn't be a level. Weight in a distant band can pull a mark far out, and the centre too.", "The U lowers the filled states of the shell that it acts on and raises the empty ones, so these figures depend on its size.", "In reality the 5f states of U are much changed by spin–orbit coupling and by correlation, which are left out, so their figures are only a rough guide.", "Densities of states are of both spins, and are converged to about 5%, except beside narrow peaks and in dips. Those at the Fermi level are averaged over about 0.1 eV, so beside a steep edge they take in its tail.", "The rest of the states lies in shells that aren't named, such as most elements' outer s, or in no orbital, as between the atoms. Most metals' empty p shells aren't projected on, so their neighbours' counts and shares take in part of that weight.", "The d shell of U is wide enough to take in part of the neighbours' states, so its weight in the filled states and at the Fermi level can be too high.", "The remaining notes are on the crystal's structure and ground state.", "The ground state's moments on uranium are the spins alone, without the orbital moments that spin–orbit coupling brings. The real moments on uranium, and their order, may be quite different, or they may vanish.", "r²SCAN+U can choose the wrong magnetic order, or give one to a crystal that really has none."], "caution": "The crystal's structure or ground state is in some doubt; see the notes after the results.", "values": {"filled_shells": {"U 6d": {"electrons_per_atom": 1.9, "centre_eV": null, "lower_mark_eV": null, "upper_mark_eV": -3.4}, "U 5f": {"electrons_per_atom": 2.9, "centre_eV": -1.15, "lower_mark_eV": -3.5, "upper_mark_eV": -0.1}, "Cl 3p": {"electrons_per_atom": 5.5, "centre_eV": -3.6, "lower_mark_eV": -4.8, "upper_mark_eV": -2.6}}, "states_at_the_fermi_level_per_eV_per_atom": 0.57, "mean_states_per_eV_per_atom_in_ranges_from_the_fermi_level": {"−1.5 to 0 eV": 0.18, "−0.3 to 0 eV": 0.18, "0 to 0.3 eV": 0.18, "0 to 1.5 eV": 0.07}, "shares_at_the_fermi_level_percent": {"U 5f": 90, "Cl 3p": 8, "U 6d": 1, "the rest": 1}, "states_at_the_fermi_level_per_eV_per_atom_of_its_element": {"U 6d": 0.046, "U 5f": 4.88, "Cl 3p": 0.072}}, "structure": {"cell": {"a": 6.885, "b": 7.83, "c": 9.918, "alpha": 68.18, "beta": 85.12, "gamma": 73.28}, "sites": [["Na", "1a", 0, 0, 0], ["Na", "2i", 0.013, 0.7289, 0.5228], ["Na", "2i", 0.4993, 0.5265, 0.2058], ["U", "2i", 0.4864, 0.0074, 0.2468], ["Cl", "2i", 0.2009, 0.819, 0.2586], ["Cl", "2i", 0.2055, 0.3325, 0.2332], ["Cl", "2i", 0.2892, 0.3638, 0.5891], ["Cl", "2i", 0.2948, 0.7442, 0.9114], ["Cl", "2i", 0.3, 0.9167, 0.5493], ["Cl", "2i", 0.3026, 0.183, 0.9457]], "relaxed_in": "r²SCAN+U (U = 1 eV on uranium)", "starting_structure": "a calculated one from the Alexandria database"}, "ground_state": {"method": "r²SCAN+U", "program": "dft", "energy_above_hull_meV_per_atom": 13, "magnetic_order": "ferromagnetic", "kind_of_order_is_decided_in_this_method": false}, "notes_on_the_results": {"notes": ["Part of U 6d lies far down, among the s bands, which pull its lower mark down to −15.8 eV, and can pull its centre too, which comes out at −6.41 eV, so neither is given as a value.", "Within 1.5 eV of the Fermi level the density of states, per eV and atom and averaged over about 0.1 eV, is highest (1.01) at −0.95 eV. It stays above half of that from −1.03 to −0.83 eV. Unaveraged, it is under 0.002, as in a gap or a very light band, from about +0.08 to +1.38 eV.", "The remaining notes are on the crystal's structure and ground state.", "The magnetic order is undecided, since the lowest states are too close to rank with confidence.", "The electrons with a U may settle in several states, and this is the lowest that a search found in this cell.", "The crystal comes out as a metal with its U, which suits insulators: a U favours moments, and an order of charges or orbitals that would open a gap can be missed."]}, "run_times": {"this_property": ["r²SCAN+U single point with density of states (19 atoms, 120 k-points, 700-point k-mesh for the density of states, spin-polarised): 6.8 min on 16 vCPUs (Intel Xeon)."]}}